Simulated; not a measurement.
{"formula": "Y2AgAl", "space_group": "P4/mmm", "property": "electric field gradients and quadrupole couplings", "method": {"name": "r²SCAN", "program": "dft", "known_error": "In our tests on 74 crystals, 83 quadrupole couplings of various elements lay typically 10% from the measured ones, and within 25% four times in five, though small ones can be far off."}, "notes": ["The gradients are for atoms at rest. Vzz is the tensor's principal value of largest size. A coupling is the size of eQVzz/h, for the isotope's tabulated quadrupole moment Q (Stone, IAEA, INDC(NDS)-0833, 2021)."], "caution": "Some of these results are doubtful; see the notes after them.", "values": {"sites": {"Y": {"Vzz_1e21_V_per_m2": -1.36, "asymmetry": 0.0}, "Ag": {"Vzz_1e21_V_per_m2": 1.04, "asymmetry": 0.0}, "Al": {"Vzz_1e21_V_per_m2": -1.8, "asymmetry": 0.0, "Vzz_axis": "along c", "isotope": "27Al", "quadrupole_coupling_size_MHz": 6.37, "highest_NQR_line_MHz": 1.91}}}, "structure": {"cell": {"a": 3.557, "c": 7.51}, "sites": [["Y", "2g", 0, 0, 0.2485], ["Ag", "1c", 0.5, 0.5, 0], ["Al", "1d", 0.5, 0.5, 0.5]], "relaxed_in": "r²SCAN", "starting_structure": "a calculated one from the Alexandria database"}, "ground_state": {"method": "r²SCAN", "program": "dft", "energy_above_hull_meV_per_atom": 10, "magnetic_order": "none"}, "notes_on_the_results": {"notes": ["By Löwdin's projections, Al's p orbital along the axis of Vzz holds 0.97 electrons, and the two across it 0.77 each on average. These counts move charge from anions to cations, so they compare only between sites with like neighbours, and to about 0.03 electron. In our tests an imbalance of under 0.2 electron followed the gradient poorly.", "At Y and Ag, a coarser mesh of k-points may change the gradient by up to a quarter, or by 0.04 × 10²¹ V/m² where it is small."]}, "run_times": {"this_property": ["r²SCAN single point with electric field gradients (4 atoms, 10,240 k-points): 11 s on 16 vCPUs (AMD EPYC).", "r²SCAN single point with electric field gradients (4 atoms, 4,046 k-points): 18 s on 4 vCPUs (AMD EPYC).", "r²SCAN single point (4 atoms, 2,250 k-points): 17 s on 4 vCPUs (AMD EPYC).", "Together these used 5.3 vCPU-minutes."]}}